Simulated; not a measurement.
{"formula": "Rb2LiTaTe4", "space_group": "Fddd", "property": "electric field gradients and quadrupole couplings", "method": {"name": "r²SCAN+rVV10", "program": "dft", "known_error": "In our tests on 74 crystals, 83 quadrupole couplings of various elements lay typically 10% from the measured ones, and within 25% four times in five, though small ones can be far off."}, "notes": ["The gradients are for atoms at rest. Vzz is the tensor's principal value of largest size. A coupling is the size of eQVzz/h, for the isotope's tabulated quadrupole moment Q (Stone, IAEA, INDC(NDS)-0833, 2021).", "Spin–orbit coupling is left out, which can move the gradients at and beside Ta and Te. In our tests it moved some heavy elements' by next to nothing, and Bi's in Bi₂Se₃ by over half.", "The remaining notes are on the crystal's structure and ground state.", "The gap in r²SCAN+rVV10 is typically 20 to 30% too narrow, by our tests."], "caution": "Some of these results are doubtful; see the notes after them.", "values": {"sites": {"Rb": {"Vzz_1e21_V_per_m2": -2.34, "asymmetry": 0.97, "isotope": "87Rb", "quadrupole_coupling_size_MHz": 7.57, "highest_NQR_line_MHz": 4.34}, "Li": {"Vzz_1e21_V_per_m2": -0.06, "asymmetry": 0.28, "Vzz_axis": "along a", "isotope": "7Li", "quadrupole_coupling_size_MHz": 0.058, "highest_NQR_line_MHz": 0.03}, "Ta": {"Vzz_1e21_V_per_m2": -4.34, "asymmetry": 0.88, "isotope": "181Ta", "quadrupole_coupling_size_MHz": 333, "highest_NQR_line_MHz": 65.4}, "Te": {"Vzz_1e21_V_per_m2": 1.6, "asymmetry": 0.8}}}, "structure": {"origin_choice": 2, "cell": {"a": 6.424, "b": 14.364, "c": 26.399}, "sites": [["Rb", "16g", 0.125, 0.125, 0.3053], ["Li", "8a", 0.125, 0.125, 0.125], ["Ta", "8b", 0.125, 0.125, 0.625], ["Te", "32h", 0.1108, 0.2704, 0.8181]], "relaxed_in": "r²SCAN+rVV10", "starting_structure": "a guess, made by putting other elements into a known structure and scaling its cell"}, "ground_state": {"method": "r²SCAN+rVV10", "program": "dft", "energy_above_hull_meV_per_atom": 30, "magnetic_order": "none"}, "notes_on_the_results": {"notes": ["Where the asymmetry is near 1, Vzz's sign and axis say little."]}, "run_times": {"this_property": ["r²SCAN+rVV10 single point with electric field gradients (16 atoms, 81 k-points): 24 s on 16 vCPUs (Intel Xeon)."]}}